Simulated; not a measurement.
{"formula": "AgP15", "space_group": "P-1", "property": "lattice thermal conductivity", "of": {"temperature_K": 600}, "method": {"name": "the phonons' Boltzmann equation with three-phonon, four-phonon and isotope scattering, and wave-like tunnelling between branches, on forces from r²SCAN+rVV10", "program": "The DFT code, phono3py 4.13 and FourPhonon 1.3, with our own scripts for the force constants", "known_error": "In our test of r²SCAN+rVV10 near 300 K on 14 crystals of layers or chains, and none of molecules, it was typically a factor of 1.4 from the measured value, and mostly too high."}, "notes": ["The conductivity is a mean over directions, for the perfect lattice as it is at 0 K, whether or not that survives to this temperature.", "The force constants were fitted to the forces in 142 randomly displaced supercells, with Born charges found by perturbation theory with r²SCAN.", "The strongest bonds set the cubic forces' share, which says little of a loosely held atom.", "The carriers' medians are weighted by the heat that each mode carries, and that of the free path needn't be the product of the other two. These medians follow whichever modes still carry the heat, so more scattering can raise them.", "Branches are counted from the lowest at each wavevector.", "The phonons' mesh has 175 wavevectors, and a listed mode's share of the heat is that of all its equivalent wavevectors together. The modes nearest Γ also stand for the longer waves that the mesh misses, so their shares, and those of the lowest frequencies, depend on the mesh.", "Tunnelling between branches is in the conductivity, and is left out of the shares of the heat and of the medians.", "Wavevectors q are in the reciprocal axes of the conventional cell.", "The remaining notes are on the crystal's structure and ground state.", "The gap in r²SCAN+rVV10 is typically 20 to 30% too narrow, by our tests."], "caution": "Some of these results are doubtful; see the notes after them.", "values": {"conductivity_W_per_m_K": 1.5, "conductivity_by_axis_W_per_m_K": {"a": null, "b": null, "c": null}, "principal_conductivities_W_per_m_K": [null, null, 3.6], "isotopically_pure_conductivity_W_per_m_K": 1.5, "conductivity_in_100_nm_grains_W_per_m_K": 1.3, "frequency_below_which_heat_is_carried_in_100_nm_grains_cm-1": {"50%": 149, "90%": 230}, "percent_of_heat_by_the_lowest_three_branches_in_100_nm_grains": 28, "lattice_thermal_diffusivity_mm2_per_s": 0.78, "isochoric_heat_capacity_MJ_per_m3_K": 1.95, "heat_carriers": {"median_free_path_nm": 9.1, "median_speed_km_per_s": 2.7, "median_lifetime_ps": 2.9, "percent_of_heat_capacity_that_carries_half_the_heat": 1.4}, "frequency_below_which_heat_is_carried_cm-1": {"50%": 134, "90%": 227}, "percent_of_heat_by_frequency_cm-1": {"0 to 25": 15, "25 to 50": 21, "50 to 75": 3, "75 to 100": 4, "100 to 125": 5, "125 to 150": 8, "150 to 175": 6, "175 to 200": 13, "200 to 225": 15, "225 to 250": 8, "over 250": 3}, "percent_of_heat_by_branch": {"1": 9, "2": 17, "3": 9, "4": 1, "5": 1, "6": 0, "7 to 96": 63}, "modes_that_carry_the_most_heat": [{"branch": 3, "at": "q = (1/7, 0, 0)", "equivalent_wavevectors": 2, "frequency_cm-1": 38, "speed_km_per_s": 5.8, "lifetime_ps": 9.1, "percent_of_heat": 3.2}, {"branch": 2, "at": "q = (0, 0, 1/5)", "equivalent_wavevectors": 2, "frequency_cm-1": 18, "speed_km_per_s": 3.0, "lifetime_ps": 30, "percent_of_heat": 2.5}, {"branch": 2, "at": "q = (1/7, −1/5, 0)", "equivalent_wavevectors": 2, "frequency_cm-1": 24, "speed_km_per_s": 3.1, "lifetime_ps": 18, "percent_of_heat": 2.0}, {"branch": 2, "at": "q = (1/7, 0, 0)", "equivalent_wavevectors": 2, "frequency_cm-1": 21, "speed_km_per_s": 2.8, "lifetime_ps": 23, "percent_of_heat": 1.9}, {"branch": 3, "at": "q = (0, 0, 1/5)", "equivalent_wavevectors": 2, "frequency_cm-1": 22, "speed_km_per_s": 3.3, "lifetime_ps": 20, "percent_of_heat": 1.9}, {"branch": 2, "at": "q = (0, 1/5, 0)", "equivalent_wavevectors": 2, "frequency_cm-1": 25, "speed_km_per_s": 2.9, "lifetime_ps": 16, "percent_of_heat": 1.5}, {"branch": 2, "at": "q = (1/7, 0, −1/5)", "equivalent_wavevectors": 2, "frequency_cm-1": 25, "speed_km_per_s": 2.8, "lifetime_ps": 18, "percent_of_heat": 1.4}, {"branch": 2, "at": "q = (1/7, −1/5, 1/5)", "equivalent_wavevectors": 2, "frequency_cm-1": 25, "speed_km_per_s": 3.0, "lifetime_ps": 15, "percent_of_heat": 1.3}], "heat_capacity_weighted_anharmonic_linewidth_percent_of_frequency": 3.6, "that_linewidth_without_four_phonon_scattering_percent": 2.1, "cubic_forces_at_classical_thermal_displacements_percent_of_harmonic": 21, "four_phonon_percent_of_heat_carrying_phonons_scattering": 13, "tunnelling_percent_of_conductivity": 17}, "structure": {"cell": {"a": 6.986, "b": 8.995, "c": 11.19, "alpha": 100.17, "beta": 99.13, "gamma": 106.04}, "sites": [["Ag", "2i", 0.1678, 0.2753, 0.5006], ["P", "2i", 0.0398, 0.8372, 0.3475], ["P", "2i", 0.0568, 0.4526, 0.2275], ["P", "2i", 0.1099, 0.2362, 0.8538], ["P", "2i", 0.1206, 0.6518, 0.6434], ["P", "2i", 0.1682, 0.8271, 0.0722], ["P", "2i", 0.1813, 0.4949, 0.9027], ["P", "2i", 0.1966, 0.0772, 0.1479], ["P", "2i", 0.2447, 0.6856, 0.3464], ["P", "2i", 0.2684, 0.0797, 0.3506], ["P", "2i", 0.2797, 0.8825, 0.7758], ["P", "2i", 0.3668, 0.5487, 0.6286], ["P", "2i", 0.4112, 0.7758, 0.2101], ["P", "2i", 0.4591, 0.5674, 0.8263], ["P", "2i", 0.449, 0.9979, 0.651], ["P", "2i", 0.4857, 0.177, 0.095]], "relaxed_in": "r²SCAN+rVV10", "starting_structure": "a calculated one from the Materials Project"}, "ground_state": {"method": "r²SCAN+rVV10", "program": "dft", "energy_above_hull_meV_per_atom": 6, "magnetic_order": "none"}, "notes_on_the_results": {"notes": ["The direction of the lowest principal value lies 46° from a.", "The lowest value by direction isn't settled, since much of it is tunnelling between modes, which this method overestimates across weakly bound layers or chains. So only the highest counts as a value.", "The conductivity would be 15% higher without four-phonon scattering, and unchanged in the relaxation-time approximation.", "Our own correction for the longest sound waves, which phono3py's mesh samples poorly, gives 9% of the conductivity.", "The grains' walls are taken to scatter every phonon. The conductivity in grains includes 0.27 W/(m K) of tunnelling, which was calculated again with the walls' scattering added to the modes' widths.", "Tunnelling isn't calculated again for the mean values without four-phonon scattering and with one isotope of each element, but is held at 0.26 W/(m K).", "By the fitted force constants, the lowest optical mode at Γ is 45 cm⁻¹, with 73% of its kinetic energy on Ag and 27% on P; and the lowest mode of the waves that double the cell, at q = (0, 0, 1/2), is 32 cm⁻¹, moving the atoms mostly along a, with 67% of its kinetic energy on P and 33% on Ag. Under 40 cm⁻¹ the fit can be off by tens of cm⁻¹, and can hide a weak instability. A mode can be low because its atoms are heavy, so these shares needn't show which atom is held most loosely.", "A separate calculation of its harmonic spectrum, by frozen waves, found no imaginary mode at its own wavevectors."]}, "run_times": {"this_property": ["Drawing of randomly displaced supercells: 5 s on 4 vCPUs (Intel Xeon).", "r²SCAN+rVV10 single point, 146 runs: from 7 s (96 atoms, 3 k-points) to 58 s (160 atoms, 4 k-points) on 16 vCPUs, summing to 55 min.", "r²SCAN DFPT permittivity and Born charges with their ground state (32 atoms, 48 k-points, further k-points of its own for the field's response): 3.0 min on 16 vCPUs (AMD EPYC).", "phono3py and FourPhonon, phonon Boltzmann transport with three-phonon scattering and randomly sampled four-phonon processes, after a fit of force constants to given forces (32 atoms, 175 three-phonon q-points): 22 min on 32 vCPUs (AMD EPYC).", "Together these used 27 vCPU-hours."]}}